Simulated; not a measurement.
{"formula": "Ca3Ir2Si3", "space_group": "Pnma", "property": "Bader charges", "method": {"name": "r²SCAN, with Bader's analysis of the density", "program": "our DFT code", "known_error": "In our tests on over 100 crystals, our DFT code's and VASP's mean charges of an element differed by 0.01 e in the median, and by about 0.3 e at most, in perchlorates, where our DFT code's match a calculation with all the electrons."}, "notes": ["Sites are numbered by element in the order of the structure's list, and are given only where an element's atoms differ by 0.05 e or more.", "A Bader charge is not an oxidation state: in a salt it's usually smaller, and in an alloy it also counts how the atoms share the space.", "Our own script averages the atoms' charges, and gives any maximum of the density on a bond between two like atoms of a non-metal or metalloid to those atoms.", "Electrons between the atoms, as in an electride, count as an atom's unless the density has a maximum there.", "The values leave out spin–orbit coupling."], "structure": {"cell": {"a": 7.95, "b": 14.001, "c": 5.859}, "sites": [["Ca", "4c", 0.1931, 0.25, 0.1199], ["Ca", "8d", 0.0463, 0.1138, 0.6234], ["Ir", "8d", 0.1031, 0.5853, 0.8983], ["Si", "4c", 0.3509, 0.25, 0.5704], ["Si", "8d", 0.1827, 0.042, 0.1463]], "relaxed_in": "r²SCAN", "starting_structure": "a calculated one from the Alexandria database"}, "values": {"mean_charges_e": {"Ca": 1.36, "Ir": -2.19, "Si": 0.09}, "charges_of_unlike_sites_e": {"Si1": -1.01, "Si2": 0.65}, "mean_basin_volumes_Å3": {"Ca": 14.0, "Ir": 29.3, "Si": 20.8}}, "ground_state": {"method": "r²SCAN", "program": "our DFT code", "energy_above_hull_meV_per_atom": 31, "magnetic_order": "none"}, "run_times": {"this_property": ["Our DFT code, r²SCAN single point with Bader charges (32 atoms, 140 k-points): 51 s on 16 vCPUs (Intel Xeon)."]}}